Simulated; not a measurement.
{"formula": "ScPt7P2", "space_group": "I4/mmm", "property": "Bader charges", "method": {"name": "r²SCAN, with Bader's analysis of the density", "program": "our DFT code", "known_error": "In our tests on over 100 crystals, our DFT code's and VASP's mean charges of an element differed by 0.01 e in the median, and by about 0.3 e at most, in perchlorates, where our DFT code's match a calculation with all the electrons."}, "notes": ["Sites are numbered by element in the order of the structure's list, and are given only where an element's atoms differ by 0.05 e or more.", "A Bader charge is not an oxidation state: in a salt it's usually smaller, and in an alloy it also counts how the atoms share the space.", "Our own script averages the atoms' charges, and gives any maximum of the density on a bond between two like atoms of a non-metal or metalloid to those atoms.", "Electrons between the atoms, as in an electride, count as an atom's unless the density has a maximum there.", "The values leave out spin–orbit coupling."], "values": {"mean_charges_e": {"Sc": 1.74, "Pt": -0.34, "P": 0.31}, "charges_of_unlike_sites_e": {"Pt1": -0.63, "Pt2": -0.12, "Pt3": -0.37}, "mean_basin_volumes_Å3": {"Sc": 9.1, "Pt": 17.7, "P": 11.2}}, "structure": {"cell": {"a": 3.941, "c": 20.025}, "sites": [["Sc", "2a", 0, 0, 0], ["Pt", "2b", 0, 0, 0.5], ["Pt", "4d", 0, 0.5, 0.25], ["Pt", "8g", 0, 0.5, 0.1029], ["P", "4e", 0, 0, 0.3274]], "relaxed_in": "r²SCAN", "starting_structure": "a calculated one from the Alexandria database"}, "ground_state": {"method": "r²SCAN", "program": "our DFT code", "energy_above_hull_meV_per_atom": 61, "magnetic_order": "none"}, "run_times": {"this_property": ["Our DFT code, r²SCAN single point with Bader charges (10 atoms, 675 k-points): 47 s on 4 vCPUs (Intel Xeon)."]}}